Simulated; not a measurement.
{"formula": "Ba2CeRhO6", "space_group": "Fm-3m", "property": "magnetic ground state among collinear orders", "method": {"name": "r²SCAN", "program": "dft", "known_error": "On oxides and halides that come out as metals without a U in our tests, it told rightly whether a magnet has a net moment or is an antiferromagnet in 25 of 44, and gave moments to 32 of 38 that have no magnetic order. Its competing phases and elements may have used any of our builds. Put on one zero, their energies agreed within 0.13 meV per atom in nine of ten, but about one magnetic run in fifty ended in another state."}, "notes": ["The moments are spins alone, and a site's is that within a sphere whose radius is about 0.4 of its atom's shortest bond. That holds only a third to three quarters of a 4d or 5d ion's spin.", "r²SCAN leaves the 4f electron of trivalent Ce at the Fermi level, which can make an insulator a metal. A partly filled 4f shell has several states in r²SCAN, and a calculation can end in one that is up to 0.1 eV per atom above the lowest.", "Without a U, r²SCAN can turn an insulating oxide or halide with moments into a metal.", "r²SCAN can give a metal moments that are too large, or that the real one lacks, and can choose the wrong order."], "caution": "Some of these results are doubtful; see the notes after them.", "values": {"magnetic_order": "ferromagnetic", "kind_of_order_is_decided_in_this_method": true, "net_moment_μB_per_formula_unit": 1.0, "magnetisation_T": 0.078, "site_moments_μB": {"Ce": -0.04, "Rh": 0.53, "O": 0.06}, "spin_polarisation_at_fermi_level_percent": -100, "whole_band_gap_of_the_insulating_spin_eV": 1.76, "list_of_orders": [{"order": "parallel spins", "energy_meV_per_magnetic_atom": 0}, {"order": "spins opposed in 1/4 of the Rh–Rh pairs at 5.95 Å", "energy_meV_per_magnetic_atom": 20}, {"order": "spins opposed in half of the Rh–Rh pairs at 5.95 Å", "energy_meV_per_magnetic_atom": 33}, {"order": "spins opposed in 2/3 of the Rh–Rh pairs at 5.95 Å (0.3 μB on Rh)", "energy_meV_per_magnetic_atom": 50}]}, "structure": {"cell": {"a": 8.408}, "sites": [["Ba", "8c", 0.25, 0.25, 0.25], ["Ce", "4a", 0, 0, 0], ["Rh", "4b", 0.5, 0.5, 0.5], ["O", "24e", 0.263, 0, 0]], "relaxed_in": "r²SCAN", "starting_structure": "a calculated one from the Alexandria database"}, "ground_state": {"method": "r²SCAN", "program": "dft", "energy_above_hull_meV_per_atom": 0}, "notes_on_the_results": {"notes": ["By their coarse meshes of k-points, the list's energies can be several meV off.", "The polarisation is averaged over about 0.1 eV, and is negative since it favours the minority spin.", "This is the lowest state found from nine collinear starts. The list's distances and energies, per Rh, are from rougher runs with fewer k-points, on the structure relaxed from parallel spins. With the full k-points, and relaxed only where that promised a gain, the best other state of short period (spins opposed in half of the pairs at 5.95 Å) lies 32 meV per Rh higher. An order that turns over less often, as with two layers up and two down, or unevenly, as with one spin in four, lies closer to parallel spins, at +17.5 meV per Rh with the full k-points, but isn't counted as the best other state. The list leaves out the state without moments, which lies at +64.", "The Rh ions lie on a symmetry axis and, by a rough count from the net moment, may have their d level partly filled. Uniform strains that split it led to no clearly lower state, but no run started from a Jahn–Teller distortion that alternates from ion to ion. So r²SCAN could have missed a gap that needs such a distortion, or an order of the orbitals or charges.", "It is a half-metal, with its gap in the majority spin.", "The ground state leaves out spin–orbit coupling, which is strong on Rh, and can change or remove the moments, and with them the order and any gap."]}}